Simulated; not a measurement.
{"formula": "V2CoRhGe2", "space_group": "Pm", "property": "band gap under pressure", "method": {"name": "r²SCAN, from cells of slightly less and more volume with the shape and atoms relaxed, at 0 K", "program": "dft", "known_error": "In our tests of r²SCAN on nine mostly stiff crystals without moments, the gap's dE/d ln V was on average 1.0 eV from the measured one and its dE/dP 7 meV per GPa, though a soft crystal's error per GPa can be many times that."}, "notes": ["The remaining notes are on the crystal's structure and ground state.", "r²SCAN puts the magnetic metals Cr, Fe and Co too low in energy beside many of their compounds, so one that has been made can seem unstable, most of all where that element is among its competing phases.", "In an intermetallic compound, boride, carbide or silicide of a transition metal, the gap in r²SCAN can be too wide as well as too narrow."], "caution": "Some of these results are doubtful; see the notes after them.", "values": {"gap_slope_with_pressure_meV_per_GPa": -0.9, "gap_slope_with_log_volume_eV": 0.18, "least_direct_gap_slope_with_log_volume_eV": 0.18, "hydrostatic_bulk_modulus_GPa": 189}, "structure": {"cell": {"a": 6.893, "b": 3.957, "c": 13.185, "beta": 99.64}, "sites": [["V", "1a", 0, 0, 0], ["V", "1a", 0.2397, 0, 0.7494], ["V", "1a", 0.4867, 0, 0.4854], ["V", "1a", 0.7526, 0, 0.2478], ["V", "1b", 0.2335, 0.5, 0.2458], ["V", "1b", 0.4777, 0.5, 0.9927], ["V", "1b", 0.7378, 0.5, 0.7443], ["V", "1b", 0.9878, 0.5, 0.4855], ["Co", "1a", 0.055, 0, 0.1846], ["Co", "1a", 0.2983, 0, 0.9332], ["Co", "1a", 0.8037, 0, 0.4268], ["Co", "1b", 0.2998, 0.5, 0.4257], ["Rh", "1a", 0.5494, 0, 0.6791], ["Rh", "1b", 0.0508, 0.5, 0.6807], ["Rh", "1b", 0.5537, 0.5, 0.1825], ["Rh", "1b", 0.8023, 0.5, 0.9341], ["Ge", "1a", 0.1169, 0, 0.3683], ["Ge", "1a", 0.3556, 0, 0.1178], ["Ge", "1a", 0.6028, 0, 0.8714], ["Ge", "1a", 0.8604, 0, 0.6076], ["Ge", "1b", 0.122, 0.5, 0.8728], ["Ge", "1b", 0.3583, 0.5, 0.6071], ["Ge", "1b", 0.6167, 0.5, 0.3727], ["Ge", "1b", 0.8774, 0.5, 0.1245]], "relaxed_in": "r²SCAN", "starting_structure": "a calculated one from the Open Quantum Materials Database"}, "ground_state": {"method": "r²SCAN", "program": "dft", "energy_above_hull_meV_per_atom": 38, "band_gap_eV": 0.61, "magnetic_order": "none"}, "notes_on_the_results": {"notes": ["With 2% less and more volume (steps of 0.02 in ln V), and the shape and atoms relaxed, the pressure changes by +3.94 and −3.61 GPa, which is a bulk modulus of 189 GPa. Each 1% of volume changes a by 0.33%, b by 0.34% and c by 0.33%, and the angles too.", "The r²SCAN gap changes by −4 meV when squeezed and by +3 meV when stretched, so dE/d ln V is 0.18 eV and dE/dP is −0.9 meV per GPa.", "The gap stays direct, so the least direct gap has nearly the same slope.", "A slope of under 1 eV in the volume is within the method's error, so even its sign is unsure."]}, "run_times": {"this_property": ["r²SCAN relaxation in a fixed cell, 7 runs (24 atoms, 120 k-points): from 57 s (1 step) to 2.6 min (4 steps) on 16 vCPUs (Intel Xeon), summing to 13 min.", "r²SCAN single point with band energies, 3 runs (24 atoms, 70 k-points, bands at 45 k-points): 37 to 58 s each on 16 vCPUs (Intel Xeon), summing to 2.3 min.", "Together these used 4.2 vCPU-hours."]}}